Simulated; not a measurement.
{"formula": "YAl3(BO3)4", "space_group": "R32", "property": "Raman spectrum", "method": {"name": "harmonic modes at Γ, from force constants, Born charges and Raman tensors by perturbation theory in r²SCAN, with Placzek's formula for a powder's areas at 532 nm and 300 K, off resonance", "program": "The DFT code, with our own scripts for the modes, their symmetries and their areas", "known_error": "In our tests on 40 insulators, half of 110 measured Raman lines were met within 1.4%, and nine in ten within 7%; the line of largest area was the one that is measured strongest in 8 of 10 crystals (whose spectra we took from memory), and no efficiency was set against a measured one."}, "notes": ["Strongest means of largest area. Widths aren't calculated, and a narrow line may stand taller.", "Only a few kinds of bond are examined in naming a mode's motion, so it may also stretch others.", "The remaining notes are on the crystal's structure and ground state.", "The gap in r²SCAN is typically 20 to 30% too narrow, by our tests."], "values": {"lines_allowed_by_symmetry": 26, "strongest_line_cm-1": 1023, "strongest_line_percent_of_area": 28, "strongest_line_efficiency_1e-9_per_cm_per_sr": 11, "total_efficiency_1e-9_per_cm_per_sr": 41, "lines": [{"frequency_cm-1": 122, "symmetry": "E", "area_percent_of_strongest": 4, "kinetic_energy_and_motion": "Y 60%, O 28%"}, {"frequency_cm-1": 229, "symmetry": "E", "area_percent_of_strongest": 7, "kinetic_energy_and_motion": "O 72%; shifts BO₃ groups"}, {"frequency_cm-1": 261, "symmetry": "E", "area_percent_of_strongest": 6, "kinetic_energy_and_motion": "O 73%, Al 15%"}, {"frequency_cm-1": 262, "symmetry": "A1", "area_percent_of_strongest": 3, "kinetic_energy_and_motion": "O 60%, Al 25%; shifts BO₃ groups"}, {"frequency_cm-1": 307, "symmetry": "E", "area_percent_of_strongest": 29, "kinetic_energy_and_motion": "O 66%, Al 21%"}, {"frequency_cm-1": 339, "symmetry": "E", "area_percent_of_strongest": 21, "kinetic_energy_and_motion": "O 85%; turns BO₃ groups"}, {"frequency_cm-1": 377, "symmetry": "E", "area_percent_of_strongest": 3, "kinetic_energy_and_motion": "O 66%, Al 29%"}, {"frequency_cm-1": 391, "symmetry": "A1", "area_percent_of_strongest": 5, "kinetic_energy_and_motion": "O 64%, Al 35%"}, {"frequency_cm-1": 400, "symmetry": "E", "area_percent_of_strongest": 47, "kinetic_energy_and_motion": "O 60%, Al 24%"}, {"frequency_cm-1": 422, "symmetry": "E", "area_percent_of_strongest": 7, "kinetic_energy_and_motion": "O 81%"}, {"frequency_cm-1": 482, "symmetry": "E", "area_percent_of_strongest": "<1", "kinetic_energy_and_motion": "O 50%, Al 37%; stretches Al–O"}, {"frequency_cm-1": 493, "symmetry": "E", "area_percent_of_strongest": 3, "kinetic_energy_and_motion": "Al 51%, O 45%; stretches Al–O"}, {"frequency_cm-1": 530, "symmetry": "E", "area_percent_of_strongest": 10, "kinetic_energy_and_motion": "O 58%, Al 40%; stretches Al–O"}, {"frequency_cm-1": 557, "symmetry": "A1", "area_percent_of_strongest": 10, "kinetic_energy_and_motion": "O 62%, Al 33%; stretches Al–O"}, {"frequency_cm-1": 612, "symmetry": "E", "area_percent_of_strongest": 13, "kinetic_energy_and_motion": "O 80%; bends BO₃ groups"}, {"frequency_cm-1": 672, "symmetry": "A1", "area_percent_of_strongest": 5, "kinetic_energy_and_motion": "O 88%; bends BO₃ groups"}, {"frequency_cm-1": 676, "symmetry": "E", "area_percent_of_strongest": 9, "kinetic_energy_and_motion": "O 79%, B 18%; bends BO₃ groups"}, {"frequency_cm-1": 707, "symmetry": "E", "area_percent_of_strongest": 4, "kinetic_energy_and_motion": "O 76%, B 21%; bends BO₃ groups"}, {"frequency_cm-1": 759, "symmetry": "E", "area_percent_of_strongest": 42, "kinetic_energy_and_motion": "O 50%, B 48%; bends BO₃ groups"}, {"frequency_cm-1": 970, "symmetry": "A1", "area_percent_of_strongest": 1, "kinetic_energy_and_motion": "O 99%; stretches B–O symmetrically"}, {"frequency_cm-1": 995, "symmetry": "E", "area_percent_of_strongest": "<1", "kinetic_energy_and_motion": "O 98%; stretches B–O symmetrically"}, {"frequency_cm-1": 1023, "symmetry": "A1", "area_percent_of_strongest": 100, "kinetic_energy_and_motion": "O 98%; stretches B–O symmetrically"}, {"frequency_cm-1": 1259, "symmetry": "E", "area_percent_of_strongest": "<1", "kinetic_energy_and_motion": "B 74%, O 25%; stretches B–O antisymmetrically"}, {"frequency_cm-1": 1294, "symmetry": "E", "area_percent_of_strongest": 1, "kinetic_energy_and_motion": "B 68%, O 31%; stretches B–O antisymmetrically"}, {"frequency_cm-1": 1304, "symmetry": "A1", "area_percent_of_strongest": 7, "kinetic_energy_and_motion": "B 71%, O 28%; stretches B–O antisymmetrically"}, {"frequency_cm-1": 1350, "symmetry": "E", "area_percent_of_strongest": 23, "kinetic_energy_and_motion": "B 72%, O 28%; stretches B–O antisymmetrically"}], "optical_modes_by_where_symmetry_allows_them": {"Raman": "7A1", "infrared": "12A2", "Raman and infrared": "19E"}, "mean_electronic_permittivity": 3.08}, "structure": {"cell": {"a": 9.286, "c": 7.225}, "sites": [["Y", "3a", 0, 0, 0], ["Al", "9d", 0.4442, 0, 0], ["B", "3b", 0, 0, 0.5], ["B", "9e", 0.557, 0, 0.5], ["O", "9e", 0.1488, 0, 0.5], ["O", "9e", 0.4087, 0, 0.5], ["O", "18f", 0.0331, 0.816, 0.1881]], "relaxed_in": "r²SCAN", "starting_structure": "a calculated one from the Materials Project"}, "ground_state": {"method": "r²SCAN", "program": "dft", "energy_above_hull_meV_per_atom": 0, "magnetic_order": "none"}, "notes_on_the_results": {"notes": ["This crystal's measured lines, matched by symmetry and order, are from Oreshonkov et al. (PMC7040588).", "In the vibration at 1023 cm⁻¹, with the largest move of an atom taken as 0.1 Å, the first-order changes of length include +0.06 to +0.11 Å for B–O (1.37 to 1.38 Å long) and −0.08 to −0.05 Å for Al–O (1.86 to 1.93 Å long, and changing most at 1.86).", "For the three strongest lines, the sites with at least 15% of the kinetic energy are: O3 (55%), O2 (24%) and O1 (19%) in the A1 line at 1023 cm⁻¹; O3 (52%) and Al (24%) in the E line at 400 cm⁻¹; B2 (48%) and O3 (38%) in the E line at 759 cm⁻¹. An element's sites are numbered in the structure's order.", "Polar modes are given at their transverse frequencies, with only the Raman area that is scattered within about 15 cm⁻¹ of those. Their longitudinal and oblique waves scatter at other frequencies, up to 1467 cm⁻¹, and are left out of the lines, the total and the shares.", "A separate calculation of its harmonic spectrum, by frozen waves, found no imaginary mode at its own wavevectors."]}, "run_times": {"this_property": ["r²SCAN DFPT Γ-point phonons, permittivity and Born charges with their ground state (20 atoms, 4×4×4 k-mesh, further k-points of its own for the field's response): 20 s on 16 vCPUs (AMD EPYC).", "r²SCAN DFPT Raman tensors and χ⁽²⁾ with their ground state (20 atoms, 3×3×3 k-mesh, further k-points of its own for the field's response): 25 s on 16 vCPUs (AMD EPYC).", "Together these used 12 vCPU-minutes."]}}